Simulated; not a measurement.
{"formula": "RhSeF", "space_group": "P3m1", "property": "refractive index and optical absorption", "method": {"name": "r²SCAN+rVV10 by independent particles, moved to HSE06's gap, without excitons, local fields, phonons or spin–orbit coupling", "program": "dft", "known_error": "In our tests on 54 crystals with direct gaps over 1.2 eV, it missed the refractive index measured below the gap by 3% on average, while Abbe numbers were about a quarter too high, and absorption near the edge was often only half the measured."}, "notes": ["Local fields would lower the index and the absorption most for light polarised perpendicular to its layers. In our tests on four layered semiconductors, that index less the one within the layers was 0.2 to 0.6 too high, so a large birefringence may be half the real one, and a small one many times too small or of the wrong sign.", "The onsets share the error of HSE06's gap. In our tests on 13 compounds of Ru, Rh or Os without moments, to which it gave under 2.3 eV, HSE06's gap was always wider than the measured one, by 0.35 eV on average."], "caution": "Some of these results are doubtful; see the notes after them.", "values": {"refractive_index_at_long_wavelengths": 2.92, "electronic_permittivity": 8.51, "refractive_index_at_589_nm": 3.28, "refractive_index_at_589_nm_by_polarisation": {"across c": 3.58, "along c": 2.58}, "birefringence_at_long_wavelengths": 0.732, "birefringence_at_589_nm": 1.003, "abbe_number": null, "onset_of_direct_absorption_at_1_per_μm_eV": 2.78, "onset_above_band_gap_eV": 1.04, "onset_of_direct_absorption_at_10_per_μm_eV": 2.9, "direct_absorption_at_589_nm_per_μm": 0, "efficiency_of_an_ideal_solar_cell_0.5_μm_thick_by_direct_absorption_percent": 4.1}, "structure": {"cell": {"a": 3.394, "c": 4.834}, "sites": [["Rh", "1a", 0, 0, 0], ["Se", "1b", "1/3", "2/3", 0.2677], ["F", "1c", "2/3", "1/3", 0.7602]], "relaxed_in": "r²SCAN+rVV10", "starting_structure": "a calculated one from the Open Quantum Materials Database"}, "ground_state": {"method": "r²SCAN+rVV10", "program": "dft", "energy_above_hull_meV_per_atom": 0, "magnetic_order": "none"}, "notes_on_the_results": {"notes": ["Every transition is moved up by 0.96 eV, which makes the least direct gap 2.78 eV, as in HSE06. The band gap in HSE06 is 1.74 eV, and without phonons nothing is absorbed between the two.", "The transition across r²SCAN+rVV10's least direct gap, at K, is weak: its Kane energy 2|p|²/m is 0.10 eV, as a mean over polarisations (0.16 across c and 0.00 along c). The first transition at that point whose mean Kane energy is 1 eV or more lies 1.43 eV higher.", "The polarisations' onsets lie close together: their spread, from where one reaches 1 per μm to where all do, is 0.05 eV.", "Up to 10 eV, the mean ε₂, smoothed, has peaks of 15 at 3.4 eV, 15 at 4.2 eV and 11 at 7.0 eV.", "The mean index rises by 0.4336 from 656 to 486 nm, for an Abbe number of 5.3, which doesn't count, since with phonons the crystal would absorb some of that light across its indirect gap.", "Sunlight (AM1.5G) offers 21.2 mA/cm² above the band gap of 1.74 eV, of which a film 500 nm thick on a mirror, with no reflection at its front, absorbs 3.2 by direct transitions. With only the radiative loss of a perfect absorber with that gap, a film's efficiency would be 4.1%. With so indirect a gap a real film also absorbs with a phonon's help, as silicon does, and could be far more efficient.", "The remaining notes are on the crystal's structure and ground state.", "In our tests on compounds of Rh, Ir, Pd, Pt or Au with oxygen or a halogen, so narrow a gap in r²SCAN+rVV10 was typically 45 to 65% narrower than HSE06's, which may itself be too wide."]}, "run_times": {"this_property": ["HSE06 single point with band energies (3 atoms, 384 k-points, bands at 3 k-points): 13 s on 16 vCPUs (AMD EPYC).", "r²SCAN+rVV10 single point with independent-particle optics, 2 runs (3 atoms, 864 k-points): 12 s (1 k-point for the optics, 11 empty bands) and 2.5 min (16 empty bands) on 4 vCPUs (AMD EPYC).", "Together these used 14 vCPU-minutes."]}}